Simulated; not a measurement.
{"formula": "C17H19ClN2S", "space_group": "Pc", "property": "electric field gradients and quadrupole couplings", "method": {"name": "r²SCAN+rVV10", "program": "dft", "known_error": "In our tests on 74 crystals, 83 quadrupole couplings of various elements lay typically 10% from the measured ones, and within 25% four times in five, though small ones can be far off."}, "notes": ["The gradients are for atoms at rest. Vzz is the tensor's principal value of largest size. A coupling is the size of eQVzz/h, for the isotope's tabulated quadrupole moment Q (Stone, IAEA, INDC(NDS)-0833, 2021). A site's number counts its element's sites in the structure's order.", "Our tests had no ²H, and no ¹⁴N in a molecule. Where water or a CH₃, NH₃ or NH₄ group turns, a measured coupling is an average, and can be far smaller.", "The remaining notes are on the crystal's structure and ground state.", "In a crystal of molecules, the gap in r²SCAN+rVV10 was typically 35 to 45% narrower than by G₀W₀ in our tests."], "caution": "Some of these results are doubtful; see the notes after them.", "structure": {"cell": {"a": 8.944, "b": 9.21, "c": 11.276, "beta": 123.24}, "sites": [["C", "2a", 0, 0.0246, 0], ["C", "2a", 0.0566, 0.1651, 0.9976], ["C", "2a", 0.0643, 0.0387, 0.6322], ["C", "2a", 0.1659, 0.2419, 0.1217], ["C", "2a", 0.1778, 0.0366, 0.2577], ["C", "2a", 0.2266, 0.1792, 0.2533], ["C", "2a", 0.3347, 0.3479, 0.7825], ["C", "2a", 0.3407, 0.2717, 0.3825], ["C", "2a", 0.3494, 0.3193, 0.9093], ["C", "2a", 0.368, 0.226, 0.5222], ["C", "2a", 0.456, 0.3504, 0.6286], ["C", "2a", 0.4768, 0.318, 0.768], ["C", "2a", 0.5064, 0.2603, 0.0235], ["C", "2a", 0.6329, 0.2588, 0.8821], ["C", "2a", 0.6484, 0.2302, 1.0096], ["C", "2a", 0.6845, 0.3727, 0.5662], ["C", "2a", 0.8675, 0.0508, 0.3641], ["H", "2a", 0.0241, 0.1488, 0.637], ["H", "2a", 0.2011, 0.3533, 0.1157], ["H", "2a", 0.2127, 0.3938, 0.693], ["H", "2a", 0.2251, -0.0158, 0.3585], ["H", "2a", 0.2375, 0.2067, 0.506], ["H", "2a", 0.2385, 0.3453, 0.9193], ["H", "2a", 0.2852, 0.3815, 0.3577], ["H", "2a", 0.3669, 0.4445, 0.5815], ["H", "2a", 0.4475, 0.1266, 0.564], ["H", "2a", 0.5183, 0.2396, 0.123], ["H", "2a", 0.7148, 0.4494, 0.7423], ["H", "2a", 0.7451, 0.2371, 0.8732], ["H", "2a", 0.7727, 0.1867, 0.098], ["H", "2a", 0.7335, 0.0428, 0.3445], ["H", "2a", 0.8806, 0.4233, 0.5319], ["H", "2a", 0.9184, 0.4738, 0.6982], ["H", "2a", 0.8631, 0.0004, 0.2746], ["H", "2a", 0.8974, 0.1662, 0.3667], ["H", "2a", 1.0096, 0.217, 0.8965], ["N", "2a", 0.6294, 0.3899, 0.6529], ["N", "2a", 0.8457, 0.4175, 0.6047], ["S", "2a", 0.5592, 0.2861, 0.4031], ["Cl", "2a", 0.9806, 0.4427, 0.3988]], "relaxed_in": "r²SCAN+rVV10", "starting_structure": "a measured one from the Crystallography Open Database"}, "values": {"sites": {"C1": {"Vzz_1e21_V_per_m2": 3.13, "asymmetry": 0.24}, "C2": {"Vzz_1e21_V_per_m2": 2.66, "asymmetry": 0.27}, "C3": {"Vzz_1e21_V_per_m2": 2.66, "asymmetry": 0.14}, "C4": {"Vzz_1e21_V_per_m2": 2.88, "asymmetry": 0.18}, "C5": {"Vzz_1e21_V_per_m2": 2.9, "asymmetry": 0.09}, "C6": {"Vzz_1e21_V_per_m2": 2.09, "asymmetry": 0.87}, "C7": {"Vzz_1e21_V_per_m2": 2.77, "asymmetry": 0.17}, "C8": {"Vzz_1e21_V_per_m2": 3.21, "asymmetry": 0.28}, "C9": {"Vzz_1e21_V_per_m2": 3.01, "asymmetry": 0.08}, "C10": {"Vzz_1e21_V_per_m2": -1.08, "asymmetry": 0.49}, "C11": {"Vzz_1e21_V_per_m2": 3.35, "asymmetry": 0.19}, "C12": {"Vzz_1e21_V_per_m2": 2.5, "asymmetry": 0.63}, "C13": {"Vzz_1e21_V_per_m2": 2.94, "asymmetry": 0.15}, "C14": {"Vzz_1e21_V_per_m2": 2.94, "asymmetry": 0.06}, "C15": {"Vzz_1e21_V_per_m2": 3.15, "asymmetry": 0.07}, "C16": {"Vzz_1e21_V_per_m2": 2.59, "asymmetry": 0.16}, "C17": {"Vzz_1e21_V_per_m2": 0.84, "asymmetry": 0.58}, "H1": {"Vzz_1e21_V_per_m2": 2.85, "asymmetry": 0.07, "isotope": "2H", "quadrupole_coupling_size_MHz": 0.197, "highest_NQR_line_MHz": 0.151}, "H2": {"Vzz_1e21_V_per_m2": 2.83, "asymmetry": 0.07, "isotope": "2H", "quadrupole_coupling_size_MHz": 0.196, "highest_NQR_line_MHz": 0.15}, "H3": {"Vzz_1e21_V_per_m2": 2.8, "asymmetry": 0.07, "isotope": "2H", "quadrupole_coupling_size_MHz": 0.194, "highest_NQR_line_MHz": 0.148}, "H4": {"Vzz_1e21_V_per_m2": 2.85, "asymmetry": 0.07, "isotope": "2H", "quadrupole_coupling_size_MHz": 0.197, "highest_NQR_line_MHz": 0.151}, "H5": {"Vzz_1e21_V_per_m2": 2.69, "asymmetry": 0.04, "isotope": "2H", "quadrupole_coupling_size_MHz": 0.186, "highest_NQR_line_MHz": 0.141}, "H6": {"Vzz_1e21_V_per_m2": 2.84, "asymmetry": 0.06, "isotope": "2H", "quadrupole_coupling_size_MHz": 0.196, "highest_NQR_line_MHz": 0.15}, "H7": {"Vzz_1e21_V_per_m2": 2.63, "asymmetry": 0.03, "isotope": "2H", "quadrupole_coupling_size_MHz": 0.182, "highest_NQR_line_MHz": 0.138}, "H8": {"Vzz_1e21_V_per_m2": 2.55, "asymmetry": 0.04, "isotope": "2H", "quadrupole_coupling_size_MHz": 0.177, "highest_NQR_line_MHz": 0.134}, "H9": {"Vzz_1e21_V_per_m2": 2.7, "asymmetry": 0.03, "isotope": "2H", "quadrupole_coupling_size_MHz": 0.187, "highest_NQR_line_MHz": 0.141}, "H10": {"Vzz_1e21_V_per_m2": 2.89, "asymmetry": 0.06, "isotope": "2H", "quadrupole_coupling_size_MHz": 0.2, "highest_NQR_line_MHz": 0.153}, "H11": {"Vzz_1e21_V_per_m2": 2.93, "asymmetry": 0.22, "isotope": "2H", "quadrupole_coupling_size_MHz": 0.203, "highest_NQR_line_MHz": 0.163}, "H12": {"Vzz_1e21_V_per_m2": 2.91, "asymmetry": 0.06, "isotope": "2H", "quadrupole_coupling_size_MHz": 0.201, "highest_NQR_line_MHz": 0.154}, "H13": {"Vzz_1e21_V_per_m2": 2.86, "asymmetry": 0.06, "isotope": "2H", "quadrupole_coupling_size_MHz": 0.198, "highest_NQR_line_MHz": 0.151}, "H14": {"Vzz_1e21_V_per_m2": 2.76, "asymmetry": 0.03, "isotope": "2H", "quadrupole_coupling_size_MHz": 0.191, "highest_NQR_line_MHz": 0.144}, "H15": {"Vzz_1e21_V_per_m2": 2.92, "asymmetry": 0.2, "isotope": "2H", "quadrupole_coupling_size_MHz": 0.202, "highest_NQR_line_MHz": 0.161}, "H16": {"Vzz_1e21_V_per_m2": 2.99, "asymmetry": 0.19, "isotope": "2H", "quadrupole_coupling_size_MHz": 0.207, "highest_NQR_line_MHz": 0.165}, "H17": {"Vzz_1e21_V_per_m2": 2.8, "asymmetry": 0.05, "isotope": "2H", "quadrupole_coupling_size_MHz": 0.193, "highest_NQR_line_MHz": 0.147}, "H18": {"Vzz_1e21_V_per_m2": 2.66, "asymmetry": 0.04, "isotope": "2H", "quadrupole_coupling_size_MHz": 0.183, "highest_NQR_line_MHz": 0.139}, "H19": {"Vzz_1e21_V_per_m2": 2.85, "asymmetry": 0.06, "isotope": "2H", "quadrupole_coupling_size_MHz": 0.197, "highest_NQR_line_MHz": 0.151}, "N1": {"Vzz_1e21_V_per_m2": -7.69, "asymmetry": 0.34, "isotope": "14N", "quadrupole_coupling_size_MHz": 3.8, "highest_NQR_line_MHz": 3.18}, "N2": {"Vzz_1e21_V_per_m2": -6.52, "asymmetry": 0.55, "isotope": "14N", "quadrupole_coupling_size_MHz": 3.22, "highest_NQR_line_MHz": 2.86}, "S": {"Vzz_1e21_V_per_m2": -22.5, "asymmetry": 0.83, "isotope": "33S", "quadrupole_coupling_size_MHz": 37.8, "highest_NQR_line_MHz": 20.9}, "Cl": {"Vzz_1e21_V_per_m2": -2.98, "asymmetry": 0.8, "Vzz_axis": "at 85° to the line to its nearest atom, an H", "isotope": "35Cl", "quadrupole_coupling_size_MHz": 5.89, "highest_NQR_line_MHz": 3.25}}}, "ground_state": {"method": "r²SCAN+rVV10", "program": "dft", "energy_above_hull_meV_per_atom": 145, "magnetic_order": "none"}, "notes_on_the_results": {"notes": ["By Löwdin's projections, Cl's p orbital along the axis of Vzz holds 1.94 electrons, and the two across it 1.87 each on average. These counts move charge from anions to cations, so they compare only between sites with like neighbours, and to about 0.03 electron. In our tests an imbalance of under 0.2 electron followed the gradient poorly.", "Where the asymmetry is near 1, Vzz's sign and axis say little.", "The remaining notes are on the crystal's structure and ground state.", "Its volume ends 6% smaller than in the measured structure from which it began. The calculation leaves out thermal and zero-point expansion."]}, "run_times": {"this_property": ["r²SCAN+rVV10 single point with electric field gradients (80 atoms, 48 k-points): 55 s on 16 vCPUs (Intel Xeon).", "r²SCAN+rVV10 single point (80 atoms, 48 k-points): 77 s on 16 vCPUs (Intel Xeon).", "Together these used 35 vCPU-minutes."]}}